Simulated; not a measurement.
{"formula": "RbK2MnS4", "space_group": "I-42m", "property": "band gap", "method": {"name": "HSE06, without phonons or spin–orbit coupling", "program": "dft", "known_error": "In our tests on 44 magnetic insulators of 3d metals, HSE06 missed the measured gap, mostly an edge of absorption, by 0.7 eV on average, and was usually too wide."}, "notes": ["Whether the gap is direct is judged in the zone of the magnetic cell, which is twice as large as the crystal's primitive cell and folds its bands.", "The remaining notes are on the crystal's structure and ground state.", "r²SCAN+rVV10 can choose the wrong magnetic order, or give one to a crystal that really has none."], "values": {"band_gap_eV": 1.94, "gap_type": "indirect", "least_direct_gap_eV": 2.02}, "structure": {"cell": {"a": 7.735, "c": 8.155}, "sites": [["Rb", "2a", 0, 0, 0], ["K", "4d", 0, 0.5, 0.25], ["Mn", "2b", 0, 0, 0.5], ["S", "8i", 0.1607, 0.1607, 0.3573]], "relaxed_in": "r²SCAN+rVV10", "starting_structure": "a calculated one from the Alexandria database"}, "ground_state": {"method": "r²SCAN+rVV10", "program": "dft", "energy_above_hull_meV_per_atom": 144, "band_gap_eV": 1.33, "magnetic_order": "antiferromagnetic"}, "run_times": {"this_property": ["HSE06 single point with band energies (16 atoms, 3×3×3 k-mesh, bands at 6 k-points, spin-polarised): 71 s on 16 vCPUs (Intel Xeon)."]}}